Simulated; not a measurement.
{"formula": "Nb4Co5Bi5", "space_group": "I-4", "property": "lattice thermal conductivity", "of": {"temperature_K": 600}, "method": {"name": "the phonons' Boltzmann equation with three-phonon, four-phonon and isotope scattering, and wave-like tunnelling between branches, on forces from r²SCAN", "program": "The DFT code, phono3py 4.13 and FourPhonon 1.3, with our own scripts for the force constants", "known_error": "In our test of r²SCAN near 300 K on 44 crystals that are bonded in three dimensions, it lay typically 13% above single crystals' measured values and 50% above polycrystals', and one in ten was off by a factor of 2."}, "notes": ["The crystal is taken as perfectly ordered, and any mixing of its elements on one kind of site, as in a solid solution, would usually lower the conductivity, and greatly if their masses differ widely.", "The conductivity is a mean over directions, for the perfect lattice as it is at 0 K, whether or not that survives to this temperature.", "The force constants were fitted to the forces in 100 randomly displaced supercells, with Born charges found by perturbation theory with r²SCAN.", "The strongest bonds set the cubic forces' share, which says little of a loosely held atom.", "The carriers' medians are weighted by the heat that each mode carries, and that of the free path needn't be the product of the other two. These medians follow whichever modes still carry the heat, so more scattering can raise them.", "Branches are counted from the lowest at each wavevector.", "The phonons' mesh has 450 wavevectors, and a listed mode's share of the heat is that of all its equivalent wavevectors together. The modes nearest Γ also stand for the longer waves that the mesh misses, so their shares, and those of the lowest frequencies, depend on the mesh.", "Tunnelling between branches is in the conductivity, and is left out of the shares of the heat and of the medians.", "An element's sites are numbered in the order in which the structure lists them.", "Wavevectors q are in the reciprocal axes of the conventional cell.", "The vibrations are calculated without spin–orbit coupling, which can shift them with such heavy atoms.", "The remaining notes are on the crystal's structure and ground state.", "r²SCAN puts the magnetic metals Cr, Fe and Co too low in energy beside many of their compounds, so one that has been made can seem unstable, most of all where that element is among its competing phases."], "caution": "The crystal's structure or ground state is in some doubt; see the notes after the results.", "structure": {"cell": {"a": 9.466, "c": 6.047}, "sites": [["Nb", "8g", 0.0947, 0.198, 0.2582], ["Co", "2a", 0, 0, 0], ["Co", "8g", 0.1074, 0.7162, 0.4715], ["Bi", "2c", 0, 0.5, 0.25], ["Bi", "8g", 0.0888, 0.2226, 0.7603]], "relaxed_in": "r²SCAN", "starting_structure": "a calculated one from the Open Quantum Materials Database"}, "values": {"conductivity_W_per_m_K": 3.6, "conductivity_by_axis_W_per_m_K": {"a": 3.4, "b": 3.4, "c": 4.0}, "isotopically_pure_conductivity_W_per_m_K": 3.6, "conductivity_in_100_nm_grains_W_per_m_K": 2.4, "conductivity_by_axis_within_one_100_nm_grain_W_per_m_K": {"a": 2.2, "b": 2.2, "c": 2.7}, "frequency_below_which_heat_is_carried_in_100_nm_grains_cm-1": {"50%": 52, "90%": 115}, "percent_of_heat_by_the_lowest_three_branches_in_100_nm_grains": 72, "lattice_thermal_diffusivity_mm2_per_s": 1.7, "isochoric_heat_capacity_MJ_per_m3_K": 2.1, "heat_carriers": {"median_free_path_nm": 47, "median_speed_km_per_s": 2.3, "median_lifetime_ps": 19, "percent_of_heat_capacity_that_carries_half_the_heat": 0.73}, "frequency_below_which_heat_is_carried_cm-1": {"50%": 44, "90%": 99}, "percent_of_heat_by_frequency_cm-1": {"0 to 20": 9, "20 to 40": 29, "40 to 60": 34, "60 to 80": 12, "80 to 100": 6, "100 to 120": 4, "120 to 140": 1, "over 140": 4}, "percent_of_heat_by_branch": {"1": 27, "2": 27, "3": 28, "4": 2, "5": 2, "6": 1, "7 to 42": 14}, "modes_that_carry_the_most_heat": [{"branch": 3, "at": "q = (1/5, 0, 1/9)", "equivalent_wavevectors": 8, "frequency_cm-1": 42, "speed_km_per_s": 4.3, "lifetime_ps": 27, "percent_of_heat": 6.1}, {"branch": 3, "at": "q = (1/5, 0, 0)", "equivalent_wavevectors": 4, "frequency_cm-1": 33, "speed_km_per_s": 4.5, "lifetime_ps": 31, "percent_of_heat": 4.9}, {"branch": 3, "at": "q = (1/5, 1/5, 1/9)", "equivalent_wavevectors": 8, "frequency_cm-1": 52, "speed_km_per_s": 4.0, "lifetime_ps": 21, "percent_of_heat": 3.8}, {"branch": 1, "at": "q = (1/5, 0, 0)", "equivalent_wavevectors": 4, "frequency_cm-1": 17, "speed_km_per_s": 2.4, "lifetime_ps": 72, "percent_of_heat": 3.2}, {"branch": 1, "at": "q = (1/5, 0, 1/9)", "equivalent_wavevectors": 8, "frequency_cm-1": 23, "speed_km_per_s": 2.4, "lifetime_ps": 42, "percent_of_heat": 3.1}, {"branch": 2, "at": "q = (1/5, 0, 0)", "equivalent_wavevectors": 4, "frequency_cm-1": 17, "speed_km_per_s": 2.5, "lifetime_ps": 62, "percent_of_heat": 3.0}, {"branch": 3, "at": "q = (1/5, 1/5, 0)", "equivalent_wavevectors": 4, "frequency_cm-1": 45, "speed_km_per_s": 4.2, "lifetime_ps": 25, "percent_of_heat": 2.9}, {"branch": 3, "at": "q = (0, 0, 1/9)", "equivalent_wavevectors": 2, "frequency_cm-1": 29, "speed_km_per_s": 4.7, "lifetime_ps": 34, "percent_of_heat": 2.4}], "heat_capacity_weighted_anharmonic_linewidth_percent_of_frequency": 1.3, "cubic_forces_at_classical_thermal_displacements_percent_of_harmonic": 17, "four_phonon_percent_of_heat_carrying_phonons_scattering": 5, "tunnelling_percent_of_conductivity": 6}, "ground_state": {"method": "r²SCAN", "program": "dft", "energy_above_hull_meV_per_atom": 67, "magnetic_order": "none"}, "notes_on_the_results": {"notes": ["The conductivity would be 5% higher without four-phonon scattering, and unchanged in the relaxation-time approximation.", "Our own correction for the longest sound waves, which phono3py's mesh samples poorly, gives 15% of the conductivity.", "The grains' walls are taken to scatter every phonon. The conductivity in grains includes 0.20 W/(m K) of tunnelling, which was calculated again with the walls' scattering added to the modes' widths. The values by axis within one grain include tunnelling.", "Tunnelling isn't calculated again for the mean values without four-phonon scattering and with one isotope of each element, but is held at 0.20 W/(m K).", "By the fitted force constants, the lowest optical mode at Γ is 75 cm⁻¹, with 89% of its kinetic energy on Bi (70% on Bi2 and 19% on Bi1); and the lowest mode of the waves that double the cell, at q = (1/2, 1/2, 0), is 53 cm⁻¹, with 75% of its kinetic energy on Bi (51% on Bi2 and 24% on Bi1), 13% on Nb and 12% on Co. A mode can be low because its atoms are heavy, so these shares needn't show which atom is held most loosely.", "A separate calculation of its harmonic spectrum, by frozen waves, found no imaginary mode at its own wavevectors.", "The remaining notes are on the crystal's structure and ground state.", "Spin–orbit coupling narrows the gap in r²SCAN little, if at all. In our tests on such compounds of Pb, Bi or Po, that gap was typically 20 to 30% narrower than HSE06's, which may itself be too wide."]}, "run_times": {"this_property": ["Drawing of randomly displaced supercells: 2 s on 4 vCPUs (AMD EPYC).", "r²SCAN single point, 104 runs: from 13 s (42 atoms, 2×2×2 k-mesh) to 87 s (70 atoms, 9 k-points) on 16 vCPUs (Intel Xeon), summing to 71 min.", "r²SCAN DFPT permittivity and Born charges with their ground state (14 atoms, 96 k-points, further k-points of its own for the field's response): 44 s on 16 vCPUs (Intel Xeon).", "phono3py and FourPhonon, phonon Boltzmann transport with three-phonon scattering and randomly sampled four-phonon processes, after a fit of force constants to given forces (14 atoms, 450 three-phonon q-points): 4.2 min on 16 vCPUs (AMD EPYC).", "Together these used 20 vCPU-hours."]}}